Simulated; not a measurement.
{"film": "amorphous InGaZnO₄ (cooled at 270 K/ps)", "defect": "an oxygen vacancy", "method": "Plane-wave PAW DFT in VASP 6.6.1, with the potentials In_d, Ga_d_GW, Zn, O and H, at 450 eV, in a periodic amorphous cell of about 72 metal atoms, made self-consistent at the one k-point (¼, ¼, ¼). Each run begins with a rough one in PBEsol, which in a charged cell gives a BRMIX warning, as it starts from neutral atoms. Every run is a single point at a structure that r²SCAN relaxed in our DFT code, in a cell that a learned potential had quenched. A defect's structure is a minimum from a search about one site. It needn't be the lowest there, nor its charge the stable one. The cell has one defect for about 100 O, and a uniform background cancels any charge. Its O are matched to the perfect film's by the least movement, which also names any vacant site, and a distance from the defect is from the nearest of that site and its H. r²SCAN and LAK are meta-GGAs, and HSE06 is a screened hybrid. A quadrupole coupling, as NMR sees it, is C_Q = eQV_zz/h, where V_zz is the largest principal value in size of the electric field gradient at the nucleus, with the atoms at rest and no spin. η is that tensor's asymmetry, from 0 to 1, and near 1 the sign of C_Q means little. Q is 2.85783 for ²H, −25.58 for ¹⁷O, 772 for ¹¹⁵In, 107 for ⁷¹Ga and 122 for ⁶⁷Zn, in mb (Pyykkö, Mol. Phys. 116, 1328, 2018), the last good to 8%. The cores are frozen, so their polarisation is left out. The atoms described are any H, any hydroxyl's O, the nearest metal to any H on metal and, where electrons are trapped, the nearby metal or pair of metals whose spheres gain most s electrons in r²SCAN. Beside an H, those must also match the metals that hold the electrons in our DFT code. If that leaves no O or no metal, the most changed one is added, which is that within 4 Å whose 1s level the defect moves most, up or down. In, Ga and Zn count as bonded to O within 2.65, 2.35 and 2.5 Å, and to H within 2.45, 2.2 and 2.25, and H to O within 1.3.", "film's_making": "The film is modelled by 8 cubic, periodic and stoichiometric cells of 168 atoms, with no surface and no hydrogen of their own. A learned potential cooled each from a melt, at 270 K/ps from 1,900 to 700 K, at no pressure. r²SCAN relaxed the cells to zero pressure, though a cube keeps a shear stress of about 1 GPa, and aged them: it put a vacancy (neutral, and +2) or a proton at each O, or a hydride beside each metal atom, relaxed, undid that and relaxed again, and kept any form that was over 0.04 eV lower with no O–O or metal–metal bond. A wider search can still find lower ones. A sputtered or ALD film isn't made so, and its structure may differ.", "known_errors": "Against PySCF's r²SCAN with all electrons in 11 small molecules, the gradients at In, Ga and Zn were on average 10 to 12% too small with the usual potentials, and 2 to 4% with semicore ones, which free the next s and p shells. With either they were about 4% too small at O, and 3% too large at H. In four cells of amorphous InGaZnO₄, semicore potentials raised In's by 10%, Ga's by 9% and Zn's by 4%. No value here is corrected for that. In five defects' cells with the usual potentials, a cutoff of 600 eV or four k-points moved an element's in r²SCAN by under 1% on average. No larger cell was tried, and no second code has repeated a film.", "lab_check": "Against seven measured couplings of Zn, Ga and O in crystalline oxides and hydroxides, r²SCAN's median miss was 20%, which misses our bar of 15%, LAK's 20% and HSE06's 18%. r²SCAN's were 20 to 26% too small at three Ga, 43% at the one Zn, and up to 17% too large at three O. With semicore potentials, which we tried afterwards, its median miss was 18%. We found none at In or H, or in a film.", "series": "Quadrupole couplings: oxygen vacancies in amorphous InGaZnO₄ (cooled at 270 K/ps)", "cell": {"name": "cell 7, site 154", "atoms_with_no_defect": "In24 Ga24 Zn24 O96", "side_Å": 12.9, "film's_density_g/cm³": 5.75}, "charge": "0", "metals_about_the_vacant_site_in_the_perfect_film": "InGaZn", "atoms_within_4_Å_of_the_defect_or_described_below,_by_their_numbers_in_this_cell,_xyz_in_Å": "the vacant site: 0.00 0.00 0.00; Ga 27: 0.30 0.93 1.27; In 14: 1.74 -0.36 -1.66; Zn 50: -2.50 -0.05 -0.40; O 158: -0.28 2.71 0.63; Zn 49: -0.53 2.36 -1.46; O 104: -1.12 0.57 2.60; O 119: 0.80 1.39 -2.42; O 92: -2.28 -1.55 0.98; In 8: -0.69 -1.51 2.54; O 115: 0.25 -2.13 -2.15; O 162: 1.85 1.24 2.22; O 140: -2.35 1.82 -1.15; O 93: 2.59 -1.93 -0.60; O 78: -2.53 -0.94 -2.09; O 159: 3.08 1.14 -0.94; Zn 57: 2.59 -1.88 1.30; Ga 35: -1.53 -2.44 -2.13; In 20: -2.35 2.54 1.15; Zn 59: 1.27 -3.30 -1.03; O 121: 1.25 -2.35 2.57; O 85: -3.60 0.85 1.02", "about_this_form": ["In r²SCAN this form's highest filled level lies over the conduction edge or within 0.3 eV of it, so in a larger cell the band may take its electrons."], "nuclei": [{"nucleus": "¹⁷O of atom 93", "is": "the most changed O within 4 Å", "neighbours_(and_how_many_O_each_metal_has)": "Zn at 1.90 Å (4 O), Zn at 1.95 Å (4 O), In at 2.09 Å (5 O), Zn at 2.09 Å (5 O)", "from_the_defect_Å": 3.29, "in_the_perfect_film": "Zn at 1.89 Å (4 O), Zn at 1.94 Å (4 O), Zn at 2.08 Å (5 O), In at 2.11 Å (6 O)", "moved_from_there_Å": 0.03, "in_the_perfect_film_in_r²SCAN": {"C_Q_MHz": -2.11, "η": 0.54}, "C_Q_MHz": {"r²SCAN": -2.54, "LAK": -2.29, "HSE06": -2.65}, "η": {"r²SCAN": 0.52, "LAK": 0.58, "HSE06": 0.48}}, {"nucleus": "⁷¹Ga of atom 27", "is": "a metal with a share of the trapped electrons", "neighbours": "O at 1.84, 1.97 and 1.98 Å; nearest metal In at 2.93 Å", "from_the_defect_Å": 1.61, "in_the_perfect_film": "O at 1.80, 1.86, 1.88 and 1.90 Å; nearest metal In at 3.09 Å", "moved_from_there_Å": 0.27, "s_electrons_gained_in_r²SCAN": 0.12, "in_the_perfect_film_in_r²SCAN": {"C_Q_MHz": -16.9, "η": 0.11}, "C_Q_MHz": {"r²SCAN": -18.0, "LAK": -18.7, "HSE06": -19.0}, "η": {"r²SCAN": 0.46, "LAK": 0.5, "HSE06": 0.46}}], "other_atoms_within_4_Å": {"columns": "the atom (and its neighbours), its distance from the defect in Å, C_Q in MHz in the perfect film in r²SCAN, the same here in r²SCAN, LAK and HSE06, and η here in r²SCAN", "rows": ["In 14 (5 O, was 6 O) 2.43 -181 283 276 295 0.94", "Zn 50 (4 O, was 5 O) 2.53 -6.6 41.7 42.5 41.6 0.25", "O 158 (In2GaZn) 2.79 1.98 1.93 1.85 1.99 0.30", "Zn 49 (4 O) 2.82 -28.0 -22.3 -22.6 -23.2 0.55", "O 104 (InGaZn) 2.89 5.73 5.71 5.33 5.88 0.26", "O 119 (InZn2, was InGaZn2) 2.90 2.13 4.01 3.71 4.12 0.35", "O 92 (In3Zn) 2.93 1.20 1.70 1.68 1.65 0.33", "In 8 (5 O) 3.04 219 -193 -190 -206 0.78", "O 115 (InGa2Zn) 3.04 2.28 -2.21 -2.07 -2.39 0.76", "O 162 (InGaZn) 3.14 3.75 3.86 3.66 3.94 0.68", "O 140 (In2Zn2) 3.19 -3.33 -3.15 -2.96 -3.37 0.67", "O 78 (InGaZn) 3.41 4.94 4.99 4.60 5.23 0.13", "O 159 (In2Ga) 3.42 5.27 5.44 5.04 5.71 0.55", "Zn 57 (4 O) 3.45 -26.1 26.3 26.8 -27.0 0.99", "Ga 35 (4 O) 3.58 22.2 22.4 22.5 23.2 0.21", "In 20 (5 O) 3.65 -211 -175 -175 -183 0.92", "Zn 59 (4 O) 3.68 17.5 18.8 19.3 19.3 0.79", "O 121 (In2Zn2) 3.70 2.59 2.49 2.32 2.59 0.43", "O 85 (In2Zn2) 3.83 3.22 2.47 2.25 2.62 0.87"]}, "run_times": ["r²SCAN ground state, with core levels and field gradients, in VASP, 2 runs (167 to 168 atoms): 680 to 831 s each on 16 vCPUs (AMD EPYC).", "LAK ground state, with core levels and field gradients, in VASP (167 atoms): 1,142 s on 16 vCPUs (Intel Xeon).", "HSE06 ground state, with core levels and field gradients, in VASP (167 atoms): 3,253 s on 16 vCPUs (Intel Xeon)."]}